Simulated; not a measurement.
{"formula": "Ba3Fe2Ge4O14", "space_group": "C2", "property": "effective masses", "method": {"name": "r²SCAN+U without spin–orbit coupling or phonons, as the bare bands' conductivity masses, averaged over each edge's carriers at 300 K", "program": "The DFT code and BoltzTraP2 26.3.1"}, "notes": ["A carrier's mass is the harmonic mean over directions.", "The distance to the next band is the least at one k-point, among the states within 0.1 eV of the edge.", "A density-of-states mass is that of one band with both spins which would hold as many carriers.", "The moments are held in their order, which a real crystal may have lost at 300 K. Another order, even of nearly the same energy, can halve or double a heavy mass.", "Values are capped at 50 mₑ. A heavier mass is only rough, and the interpolation's noise can make it far too light.", "These masses can depend strongly on the U, and with the same U two codes differed by a quarter in one of our tests. Real carriers in such a crystal may hop as small polarons, which are left out.", "The remaining notes are on the crystal's structure and ground state.", "In our tests on oxides, the gap in r²SCAN with a U missed measured ones by 0.5 eV on average, and was about as often too wide as too narrow.", "r²SCAN+U can choose the wrong magnetic order, or give one to a crystal that really has none."], "caution": "Some of these results are doubtful; see the notes after them.", "values": {"electron_mass_mₑ": 32, "electron_masses_by_direction_mₑ": {"along c": 16, "along b": 47, "normal to the bc plane": "over 50"}, "electron_density_of_states_mass_mₑ": 12, "effective_density_of_conduction_states_at_300_K_per_cm3": 1.1e+21, "conduction_bottom_at": "Γ", "distance_to_the_next_conduction_band_of_its_spin_eV": 0.0, "distance_to_the_conduction_bottom_of_the_other_spin_eV": 0.02, "hole_mass_mₑ": 4.5, "hole_masses_by_direction_mₑ": {"along c": 1.6, "along a": 33, "along b": "over 50"}, "hole_density_of_states_mass_mₑ": 3.8, "effective_density_of_valence_states_at_300_K_per_cm3": 1.9e+20, "valence_top_at": "Γ", "distance_to_the_next_valence_band_of_its_spin_eV": 0.58, "distance_to_the_valence_top_of_the_other_spin_eV": 0.32}, "structure": {"cell": {"a": 14.935, "b": 8.477, "c": 5.266, "beta": 90.91}, "sites": [["Ba", "2a", 0, 0, 0], ["Ba", "4c", 0.2066, 0.6417, 0.9925], ["Fe", "2a", 0, 0.4354, 0], ["Fe", "2b", 0, 0.6655, 0.5], ["Ge", "4c", 0.1238, 0.3109, 0.4878], ["Ge", "4c", 0.168, 0.9341, 0.5091], ["O", "4c", 0.055, 0.259, 0.2347], ["O", "4c", 0.0588, 0.5869, 0.2225], ["O", "4c", 0.0866, 0.8173, 0.6517], ["O", "4c", 0.1047, 0.438, 0.737], ["O", "4c", 0.1547, 0.1263, 0.6435], ["O", "4c", 0.1701, 0.9327, 0.1854], ["O", "4c", 0.2286, 0.3714, 0.345]], "relaxed_in": "r²SCAN+U (U = 2.5 eV on Fe)", "starting_structure": "a calculated one from the Materials Project"}, "ground_state": {"method": "r²SCAN+U", "program": "dft", "energy_above_hull_meV_per_atom": 4, "magnetic_order": "ferrimagnetic"}, "notes_on_the_results": {"notes": ["Electrons, whose edge lies at Γ: 16.0 mₑ along c, 47.3 along b and 100 normal to the bc plane, with a harmonic mean of 32.2. Their density-of-states mass, that of one band with both spins which would hold as many carriers as all their valleys do, is 12.1 mₑ. At the edge's own wavevector, the next band of its spin lies 0.19 eV higher. Among the states within 0.1 eV of the edge, that vertical distance falls to zero. The other spin's edge lies about 0.02 eV higher.", "Holes, whose edge lies at Γ: 1.64 mₑ along c, 33.3 along a and 50 along b, with a harmonic mean of 4.55. Their density-of-states mass, that of one band with both spins which would hold as many carriers as all their valleys do, is 3.79 mₑ. At the edge's own wavevector, the next band of its spin lies 0.69 eV lower. Among the states within 0.1 eV of the edge, that vertical distance falls to about 0.58 eV. The other spin's edge lies about 0.32 eV lower."], "on_the_method": {"known_error": "We have no test on magnets or on bands as narrow as its electrons' and holes', whose masses depend strongly on the functional and the U, and whose real carriers often hop as small polarons."}}, "run_times": {"this_property": ["r²SCAN+U single point with band energies, 5 runs (23 atoms, 144 k-points, spin-polarised): from 62 s (bands at 48 k-points) to 3.3 min (bands at 320 k-points) on 16 vCPUs (AMD EPYC), summing to 13 min.", "BoltzTraP2, band interpolation and Boltzmann transport (23 atoms, 10 bands, 525 irreducible k-points): 7 s on 4 vCPUs (AMD EPYC).", "Together these used 3.4 vCPU-hours."]}}